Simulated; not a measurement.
{"material": "AlAs/Zn₀.₂₅Mg₀.₇₅S on GaAs(110)", "family": "junctions between semiconductors of different families", "design": {"substrate": "GaAs", "face": "110", "first": "AlAs", "second": "Zn0.25Mg0.75S"}, "junction": "AlAs/Zn₀.₂₅Mg₀.₇₅S on GaAs(110)", "substrate": "GaAs", "face": "110", "method": "VASP. Each layer is strained to the substrate's lattice and relaxed in r²SCAN+rVV10. Its band edges are HSE06's, plus the shift that spin–orbit coupling gives the valence edge in r²SCAN. A superlattice of the two, relaxed in r²SCAN, lines them up. An alloy's conduction edge is the centre of its lowest unfolded valley. Its valence edge comes from the centre of its cell's three top levels, split again by the standard three-band formula, with its parents' calculated splitting under this strain and the cell's own strength of spin–orbit coupling.", "check_against_measurements": {"summary": "Against 14 measured junctions between families, the barrier for holes missed by 0.38 eV on average and by up to 0.75. Ten have germanium or its tin alloy as one side, six of them from one laboratory, and all ten steps came out too large in size. Only two join a III–V to a II–VI, and both came out about 0.2 eV too small. The other two, with silicon and copper chloride, came out 0.6 eV too small, and silicon-rich layers were left out of these rules after that was seen. Ten were measured on (001), where the offset depends on the interface's make-up, and all were calculated on (110). Barriers for electrons missed by 0.34 on average, their changes were no better than predicting none, and the gaps weren't scored.", "properties": {"barrier for holes": {"bar": "missed, with values 0.38 eV off on average against a bar of 0.34, though its error in a change is 0.17 where predicting no change has 0.49", "least_change_taken_as_resolved": "0.65 eV"}}, "failed": {"barrier for electrons": "an error in a change of 0.34 eV, against a bar of 0.17 and 0.33 for predicting no change"}}, "limits": "The atoms are at rest and the interfaces abrupt. Each layer is taken as coherent and uniform, whether or not it could be grown so. This method's gaps are mostly too small, by up to about 0.3 eV in cubic III–V compounds, 0.5 in cubic II–VI ones and 0.9 in ZnO, so it can close a narrow gap that is really open. Real interfaces between families mix and dope each other, which is left out. Against the centre of the top levels in cells of 256 atoms, in r²SCAN without spin–orbit coupling, an alloy's valence edge was mostly within 0.04 eV, but up to 0.12 too low in alloys of very unlike anions, whose highest, partly localised level lay up to 0.18 above it. The small cell also mixes the valleys, so the conduction edge can lie 0.3 eV above the cell's lowest level, and is then uncertain by about 0.1.", "definition": "A barrier is the step in energy that a carrier meets in passing from the first layer into the second, as the mean of the superlattice's two interfaces. For electrons it is the second layer's conduction edge less the first's, and for holes the first layer's valence edge less the second's.", "barriers_eV": {"HSE06": {"electrons": 0.019, "holes": 1.902}, "HSE06 with spin–orbit coupling": {"electrons": 0.019, "holes": 1.99}}, "alignment_as_calculated": "of type I, with both carriers in the first layer, though its smaller barrier is near enough to zero for the method's error to change the type", "first_layer": {"material": "AlAs", "cell": "four atoms", "unstrained_a_by_Vegards_law_A": 5.665, "mean_strain_in_plane_percent": -0.25, "strain_along_growth_axis_percent": 0.19, "mean_tensile_stress_in_plane_GPa": -0.4, "mean_bond_lengths_A": {"Al–As": 2.451}, "band_gap_eV": {"HSE06": 2.063, "HSE06 with spin–orbit coupling": 1.969}, "HSE06_valleys_above_conduction_edge_eV": {"X": [0.01, 0.01, -0.0], "Δ": [0.16, 0.16, 0.15], "L": [0.86, 0.86, 0.82, 0.82], "Γ": [0.85]}, "r2SCAN_splitting_of_top_two_valence_bands_eV": 0.02, "structure_before_relaxing": {"cell_A": [[3.996, 0.0, 0.0], [0.0, 5.651, 0.0], [0.0, 0.0, 4.012]], "symbols": ["Al", "As", "Al", "As"], "positions_A": [[0.0, 0.0, 1.003], [0.0, 1.413, 3.009], [1.998, 2.826, 3.009], [1.998, 4.238, 1.003]]}, "structure_after_relaxing": {"cell_A": [[3.996, 0.0, 0.0], [0.0, 5.651, 0.0], [0.0, 0.0, 4.013]], "symbols": ["Al", "As", "Al", "As"], "positions_A": [[-0.0, 0.001, 1.003], [0.0, 1.411, 3.01], [1.998, 2.827, 3.01], [1.998, 4.237, 1.003]]}}, "second_layer": {"material": "Zn0.25Mg0.75S", "cell": "one special quasirandom structure of 32 atoms", "unstrained_a_by_Vegards_law_A": 5.578, "mean_strain_in_plane_percent": 1.31, "strain_along_growth_axis_percent": -0.97, "mean_tensile_stress_in_plane_GPa": 1.5, "mean_bond_lengths_A": {"Mg–S": 2.45, "Zn–S": 2.368}, "band_gap_eV": {"HSE06": 3.984, "HSE06 with spin–orbit coupling": 3.978}, "HSE06_valleys_above_conduction_edge_eV": {"Γ": [0.0], "X": [0.61, 0.62, 0.61], "Δ": [0.8, 0.81, 0.8], "L": [1.57, 1.54, 1.69, 1.67]}, "splitting_of_top_two_valence_bands_from_its_parents_under_this_strain_eV": 0.102, "small_cells_own_highest_level_above_the_valence_edge_eV": -0.005, "structure_before_relaxing": {"cell_A": [[7.992, 0.0, 0.0], [0.0, 11.302, 0.0], [0.0, 0.0, 7.827]], "symbols": ["Zn", "S", "Zn", "S", "Mg", "S", "Mg", "S", "Mg", "S", "Zn", "S", "Mg", "S", "Mg", "S", "Mg", "S", "Zn", "S", "Mg", "S", "Mg", "S", "Mg", "S", "Mg", "S", "Mg", "S", "Mg", "S"], "positions_A": [[0.0, 0.0, 0.978], [0.0, 1.413, 2.935], [1.998, 2.826, 2.935], [1.998, 4.238, 0.978], [0.0, 0.0, 4.892], [0.0, 1.413, 6.849], [1.998, 2.826, 6.849], [1.998, 4.238, 4.892], [0.0, 5.651, 0.978], [0.0, 7.064, 2.935], [1.998, 8.476, 2.935], [1.998, 9.889, 0.978], [0.0, 5.651, 4.892], [0.0, 7.064, 6.849], [1.998, 8.476, 6.849], [1.998, 9.889, 4.892], [3.996, 0.0, 0.978], [3.996, 1.413, 2.935], [5.994, 2.826, 2.935], [5.994, 4.238, 0.978], [3.996, 0.0, 4.892], [3.996, 1.413, 6.849], [5.994, 2.826, 6.849], [5.994, 4.238, 4.892], [3.996, 5.651, 0.978], [3.996, 7.064, 2.935], [5.994, 8.476, 2.935], [5.994, 9.889, 0.978], [3.996, 5.651, 4.892], [3.996, 7.064, 6.849], [5.994, 8.476, 6.849], [5.994, 9.889, 4.892]]}, "structure_after_relaxing": {"cell_A": [[7.992, 0.0, 0.0], [0.0, 11.302, 0.0], [0.0, 0.0, 7.812]], "symbols": ["Zn", "S", "Zn", "S", "Mg", "S", "Mg", "S", "Mg", "S", "Zn", "S", "Mg", "S", "Mg", "S", "Mg", "S", "Zn", "S", "Mg", "S", "Mg", "S", "Mg", "S", "Mg", "S", "Mg", "S", "Mg", "S"], "positions_A": [[0.021, 0.009, 1.005], [0.002, 1.472, 2.874], [1.98, 2.812, 2.923], [1.995, 4.202, 1.034], [0.01, -0.014, 4.839], [0.016, 1.35, 6.88], [1.994, 2.791, 6.854], [1.989, 4.183, 4.837], [0.003, 5.622, 1.015], [0.044, 7.132, 2.931], [1.976, 8.492, 2.915], [1.947, 9.918, 1.033], [0.002, 5.62, 4.847], [-0.006, 7.037, 6.838], [1.989, 8.46, 6.842], [2.005, 9.865, 4.826], [3.993, 0.023, 1.015], [3.992, 1.535, 2.933], [6.008, 2.803, 2.917], [5.996, 4.205, 1.033], [3.987, 0.019, 4.849], [3.992, 1.41, 6.838], [6.01, 2.778, 6.846], [6.001, 4.188, 4.827], [3.992, 5.621, 1.016], [3.934, 7.146, 2.924], [5.994, 8.503, 2.913], [6.053, 9.977, 0.978], [3.991, 5.62, 4.846], [4.002, 7.049, 6.843], [6.003, 8.478, 6.842], [5.985, 9.921, 4.879]]}}, "superlattice_before_relaxing": {"cell_A": [[7.992, 0.0, 0.0], [0.0, 11.302, 0.0], [0.0, 0.0, 31.678]], "symbols": ["Al", "As", "Al", "As", "Al", "As", "Al", "As", "Al", "As", "Al", "As", "Al", "As", "Al", "As", "Al", "As", "Al", "As", "Al", "As", "Al", "As", "Al", "As", "Al", "As", "Al", "As", "Al", "As", "Al", "As", "Al", "As", "Al", "As", "Al", "As", "Al", "As", "Al", "As", "Al", "As", "Al", "As", "Al", "As", "Al", "As", "Al", "As", "Al", "As", "Al", "As", "Al", "As", "Al", "As", "Al", "As", "Zn", "S", "Zn", "S", "Mg", "S", "Mg", "S", "Mg", "S", "Zn", "S", "Mg", "S", "Mg", "S", "Mg", "S", "Zn", "S", "Mg", "S", "Mg", "S", "Mg", "S", "Mg", "S", "Mg", "S", "Mg", "S", "Zn", "S", "Zn", "S", "Mg", "S", "Mg", "S", "Mg", "S", "Zn", "S", "Mg", "S", "Mg", "S", "Mg", "S", "Zn", "S", "Mg", "S", "Mg", "S", "Mg", "S", "Mg", "S", "Mg", "S", "Mg", "S"], "positions_A": [[0.0, 0.001, 1.003], [0.0, 1.411, 3.01], [1.998, 2.827, 3.01], [1.998, 4.237, 1.003], [0.0, 0.001, 5.017], [0.0, 1.411, 7.023], [1.998, 2.827, 7.023], [1.998, 4.237, 5.017], [0.0, 0.001, 9.03], [0.0, 1.411, 11.037], [1.998, 2.827, 11.037], [1.998, 4.237, 9.03], [0.0, 0.001, 13.044], [0.0, 1.411, 15.05], [1.998, 2.827, 15.05], [1.998, 4.237, 13.044], [0.0, 5.652, 1.003], [0.0, 7.062, 3.01], [1.998, 8.478, 3.01], [1.998, 9.888, 1.003], [0.0, 5.652, 5.017], [0.0, 7.062, 7.023], [1.998, 8.478, 7.023], [1.998, 9.888, 5.017], [0.0, 5.652, 9.03], [0.0, 7.062, 11.037], [1.998, 8.478, 11.037], [1.998, 9.888, 9.03], [0.0, 5.652, 13.044], [0.0, 7.062, 15.05], [1.998, 8.478, 15.05], [1.998, 9.888, 13.044], [3.996, 0.001, 1.003], [3.996, 1.411, 3.01], [5.994, 2.827, 3.01], [5.994, 4.237, 1.003], [3.996, 0.001, 5.017], [3.996, 1.411, 7.023], [5.994, 2.827, 7.023], [5.994, 4.237, 5.017], [3.996, 0.001, 9.03], [3.996, 1.411, 11.037], [5.994, 2.827, 11.037], [5.994, 4.237, 9.03], [3.996, 0.001, 13.044], [3.996, 1.411, 15.05], [5.994, 2.827, 15.05], [5.994, 4.237, 13.044], [3.996, 5.652, 1.003], [3.996, 7.062, 3.01], [5.994, 8.478, 3.01], [5.994, 9.888, 1.003], [3.996, 5.652, 5.017], [3.996, 7.062, 7.023], [5.994, 8.478, 7.023], [5.994, 9.888, 5.017], [3.996, 5.652, 9.03], [3.996, 7.062, 11.037], [5.994, 8.478, 11.037], [5.994, 9.888, 9.03], [3.996, 5.652, 13.044], [3.996, 7.062, 15.05], [5.994, 8.478, 15.05], [5.994, 9.888, 13.044], [0.021, 0.009, 17.058], [0.002, 1.472, 18.928], [1.98, 2.812, 18.976], [1.995, 4.202, 17.088], [0.01, 11.288, 20.893], [0.016, 1.35, 22.934], [1.994, 2.791, 22.907], [1.989, 4.183, 20.89], [0.003, 5.622, 17.069], [0.044, 7.132, 18.985], [1.976, 8.492, 18.969], [1.947, 9.918, 17.087], [0.002, 5.62, 20.9], [7.986, 7.037, 22.892], [1.989, 8.46, 22.895], [2.005, 9.865, 20.88], [3.993, 0.023, 17.069], [3.992, 1.535, 18.986], [6.008, 2.803, 18.97], [5.996, 4.205, 17.086], [3.987, 0.019, 20.903], [3.992, 1.41, 22.892], [6.01, 2.778, 22.9], [6.001, 4.188, 20.88], [3.992, 5.621, 17.069], [3.934, 7.146, 18.977], [5.994, 8.503, 18.967], [6.053, 9.977, 17.032], [3.991, 5.62, 20.899], [4.002, 7.049, 22.897], [6.003, 8.478, 22.896], [5.985, 9.921, 20.933], [0.021, 0.009, 24.87], [0.002, 1.472, 26.74], [1.98, 2.812, 26.788], [1.995, 4.202, 24.9], [0.01, 11.288, 28.705], [0.016, 1.35, 30.746], [1.994, 2.791, 30.719], [1.989, 4.183, 28.702], [0.003, 5.622, 24.881], [0.044, 7.132, 26.797], [1.976, 8.492, 26.781], [1.947, 9.918, 24.899], [0.002, 5.62, 28.712], [7.986, 7.037, 30.704], [1.989, 8.46, 30.707], [2.005, 9.865, 28.692], [3.993, 0.023, 24.881], [3.992, 1.535, 26.798], [6.008, 2.803, 26.782], [5.996, 4.205, 24.898], [3.987, 0.019, 28.715], [3.992, 1.41, 30.704], [6.01, 2.778, 30.712], [6.001, 4.188, 28.692], [3.992, 5.621, 24.881], [3.934, 7.146, 26.789], [5.994, 8.503, 26.779], [6.053, 9.977, 24.844], [3.991, 5.62, 28.711], [4.002, 7.049, 30.709], [6.003, 8.478, 30.708], [5.985, 9.921, 28.745]]}, "superlattice_after_relaxing": {"cell_A": [[7.992, 0.0, 0.0], [0.0, 11.302, 0.0], [0.0, 0.0, 31.678]], "symbols": ["Al", "As", "Al", "As", "Al", "As", "Al", "As", "Al", "As", "Al", "As", "Al", "As", "Al", "As", "Al", "As", "Al", "As", "Al", "As", "Al", "As", "Al", "As", "Al", "As", "Al", "As", "Al", "As", "Al", "As", "Al", "As", "Al", "As", "Al", "As", "Al", "As", "Al", "As", "Al", "As", "Al", "As", "Al", "As", "Al", "As", "Al", "As", "Al", "As", "Al", "As", "Al", "As", "Al", "As", "Al", "As", "Zn", "S", "Zn", "S", "Mg", "S", "Mg", "S", "Mg", "S", "Zn", "S", "Mg", "S", "Mg", "S", "Mg", "S", "Zn", "S", "Mg", "S", "Mg", "S", "Mg", "S", "Mg", "S", "Mg", "S", "Mg", "S", "Zn", "S", "Zn", "S", "Mg", "S", "Mg", "S", "Mg", "S", "Zn", "S", "Mg", "S", "Mg", "S", "Mg", "S", "Zn", "S", "Mg", "S", "Mg", "S", "Mg", "S", "Mg", "S", "Mg", "S", "Mg", "S"], "positions_A": [[-0.0, 0.073, 1.057], [0.0, 1.566, 3.003], [1.997, 2.991, 3.037], [1.996, 4.356, 1.021], [0.0, 0.153, 5.019], [0.0, 1.559, 7.03], [1.998, 2.976, 7.052], [1.997, 4.386, 5.049], [0.001, 0.152, 9.04], [0.002, 1.568, 11.044], [2.001, 2.985, 11.073], [1.998, 4.385, 9.058], [0.002, 0.145, 13.034], [0.005, 1.492, 15.066], [2.003, 2.883, 15.033], [1.997, 4.393, 13.097], [-0.002, 5.729, 1.061], [-0.001, 7.218, 3.007], [1.997, 8.64, 3.034], [1.998, 9.998, 1.012], [-0.0, 5.803, 5.019], [-0.0, 7.212, 7.027], [1.998, 8.628, 7.051], [1.998, 10.037, 5.046], [0.0, 5.8, 9.031], [0.001, 7.207, 11.033], [2.001, 8.621, 11.07], [1.999, 10.035, 9.062], [-0.0, 5.818, 13.047], [-0.004, 7.18, 15.056], [1.983, 8.57, 15.052], [2.002, 10.036, 13.083], [3.995, 0.074, 1.068], [3.994, 1.568, 3.009], [5.994, 2.989, 3.033], [5.994, 4.351, 1.015], [3.995, 0.153, 5.019], [3.995, 1.561, 7.026], [5.994, 2.976, 7.052], [5.994, 4.385, 5.047], [3.995, 0.151, 9.03], [3.995, 1.566, 11.028], [5.993, 2.982, 11.076], [5.995, 4.384, 9.06], [3.996, 0.16, 13.026], [3.996, 1.517, 15.036], [5.993, 2.884, 15.049], [5.998, 4.387, 13.103], [3.996, 5.728, 1.057], [3.996, 7.217, 3.005], [5.993, 8.64, 3.044], [5.993, 10.002, 1.031], [3.996, 5.803, 5.019], [3.996, 7.212, 7.03], [5.994, 8.628, 7.05], [5.993, 10.039, 5.05], [3.996, 5.8, 9.035], [3.997, 7.2, 11.043], [5.993, 8.62, 11.056], [5.994, 10.037, 9.055], [3.999, 5.823, 13.072], [4.001, 7.209, 15.079], [6.009, 8.585, 15.023], [5.992, 10.04, 13.057], [0.017, -0.013, 16.955], [-0.0, 1.331, 18.933], [1.985, 2.642, 18.94], [1.999, 4.066, 17.04], [0.006, 11.145, 20.885], [0.007, 1.203, 22.919], [1.99, 2.628, 22.869], [1.993, 4.029, 20.853], [0.015, 5.537, 17.019], [0.054, 6.975, 18.991], [1.977, 8.339, 18.93], [1.929, 9.804, 17.047], [0.013, 5.468, 20.902], [7.989, 6.89, 22.889], [1.984, 8.323, 22.868], [1.998, 9.721, 20.844], [3.984, -0.083, 17.019], [3.996, 1.374, 18.986], [6.007, 2.648, 18.943], [5.993, 4.087, 17.051], [3.987, -0.147, 20.896], [3.993, 1.25, 22.884], [6.005, 2.633, 22.869], [5.998, 4.05, 20.849], [3.982, 5.545, 17.029], [3.937, 7.001, 18.99], [6.007, 8.335, 18.909], [6.061, 9.86, 16.975], [3.982, 5.476, 20.901], [3.998, 6.913, 22.892], [6.007, 8.336, 22.866], [5.99, 9.762, 20.881], [0.015, -0.137, 24.859], [0.001, 1.319, 26.734], [1.987, 2.651, 26.751], [1.999, 4.044, 24.86], [0.006, 11.15, 28.713], [-0.0, 1.277, 30.733], [1.995, 2.721, 30.727], [1.993, 4.025, 28.657], [0.014, 5.474, 24.88], [0.054, 6.971, 26.815], [1.98, 8.349, 26.76], [1.944, 9.769, 24.871], [0.015, 5.456, 28.739], [7.99, 6.922, 30.733], [1.999, 8.374, 30.702], [1.997, 9.729, 28.658], [3.991, -0.137, 24.879], [3.998, 1.365, 26.813], [6.006, 2.659, 26.747], [5.994, 4.065, 24.862], [3.986, -0.146, 28.749], [3.994, 1.285, 30.756], [5.995, 2.728, 30.708], [5.998, 4.055, 28.643], [3.983, 5.48, 24.874], [3.938, 6.994, 26.798], [6.006, 8.343, 26.766], [6.052, 9.816, 24.825], [3.98, 5.457, 28.716], [3.995, 6.914, 30.723], [5.991, 8.378, 30.731], [5.99, 9.772, 28.724]]}, "run_times": ["r²SCAN+rVV10 relaxation of a strained layer in VASP, 2 runs (4 to 32 atoms): 49 to 2,627 s each on 16 vCPUs (Intel Xeon).", "r²SCAN and HSE06 levels of a strained layer in VASP, 2 runs (4 to 32 atoms): 58 to 999 s each on 16 vCPUs (AMD EPYC, Intel Xeon).", "r²SCAN levels of a strained layer, without and with spin–orbit coupling, in VASP, 2 runs (4 to 32 atoms): 23 to 454 s each on 16 vCPUs (AMD EPYC, Intel Xeon).", "r²SCAN relaxation of the superlattice in VASP (128 atoms): 1,678 s on 60 vCPUs (AMD EPYC)."]}